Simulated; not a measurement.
{"defect": "a vacancy of Ti", "place": "4.2 Å inside the electrode from interface 1", "stack": "amorphous HfO₂ between TiN(001) electrodes", "series": ["A vacancy of Ti, in a stack of amorphous HfO₂ between TiN(001) electrodes, by its depth"], "model": "The clean cell has 289 atoms and an area of 116 Å², with sides of 10.8 and 10.8 Å. It repeats the electrode and the oxide with no vacuum, so it's a shorted capacitor with two interfaces, whose outer planes of metal are 18.8 Å apart. The electrode is 5 atomic planes of rock-salt TiN(001). It has r²SCAN's lattice. The oxide has its exact formula, with no further oxygen for the electrode. So thin a glass lies partly in layers along the electrodes. The learned potential PET-MAD melted the oxide and cooled it over 19 ps to its bulk's density, with springs that kept the electrode whole and the layers from mixing. r²SCAN took the lowest of 3 such stacks, tried 14 local disturbances on it (none of the last round lowered it by over 0.06 eV), and relaxed its atoms and period. It is one model, and a real interface has many structures. A barrier comes from a straight line through the oxide's inner potentials, extended towards the metal, though in a glass they can bend. ", "method": "Plane-wave PAW DFT, with waves that fade out about a cutoff of 510 eV and end at 561, a shifted 2×2×1 k-mesh and 0.2 eV of Gaussian smearing, extrapolated to none. The meta-GGA r²SCAN relaxed all the atoms. The screened hybrid HSE06, the meta-GGA LAK and the GGA PBEsol are single points on its structures. Each functional's last run had a search for lower electronic states, and a free spin unless a note says otherwise. A hybrid gives the oxide the widest gap of these, and is the least suited to the metal. The learned potential PET-MAD relaxed 19 starts at this site. r²SCAN relaxed 1 of the resulting forms. Before r²SCAN's lowest form was chosen, another learned potential relaxed 64 distortions of the best so far, which gave no new form to try. The lattice is the clean stack's. Every formation energy includes r²SCAN's step to a 4×4×1 mesh, which is −0.14 eV. The oxide's band edges are its bulk's in the same functional, lined up by the potential at its inner atoms. A glass's lie in the tails of its bands. The cell is neutral, so any charge on the defect comes from the electrodes, whose Fermi level sets it. Every value is for this cell's 8.6 × 10¹³ defects per cm², with no correction to a lone defect. Inside the oxide that density favours smaller charges, lowers a positive defect's levels and raises a negative one's. No value has vibrations or temperature.", "known_errors": "Against 10 measured barriers for electrons, in stacks with stoichiometric interfaces, HSE06 was 1.34 eV off on average (42% of their size), mostly too low. That failed our check, as it did no better between like cases than predicting no change. Against 8 measured barriers for electrons, in stacks with oxidised interfaces, HSE06 was 0.80 eV off on average (25% of their size), mostly too low. That failed our check, as it did no better between like cases than predicting no change. A defect's shift of the barrier had the measured sign in 9 of 9 cases in HSE06, as a median over sites, though 7 of those medians were under 0.1 eV. No formation energy or size of a shift was checked. Where this model's barriers differ from a real gate's, a defect inside the oxide can take another charge there, and its energy differs by about its charge times that. In r²SCAN, doubling the cell's area (at one k-point) lowered the formation energies of charged defects inside the oxide by 0.07 to 0.21 eV in HfO₂ (four cases, averaging 3.5% of their mean size) and by 0.4 to 0.5 eV in SiO₂ (three, 23%). It moved two in amorphous Al₂O₃ by −0.1 and +0.7 eV, the second of which had rebuilt the small cell's glass, and two at an interface by up to 0.06 eV. A harder search, from other random starts, agreed within 0.02 eV in 22 of 23 sampled cases, and lowered one O vacancy in a glass by 1.4 eV (23%). Both used only PET-MAD. Further starts from another learned potential lowered 5 of 50 cases by over 0.1 eV, by a median of 0.4 eV (19%) and up to 4.8, and the method says whether this case had those. No search annealed, so a lower form can still be missed, above all in a glass.", "conventions": "A formation energy exchanges atoms with hcp Ti. A solid element has its r²SCAN structure and no spin, and a hybrid's energy for a metal is a doubtful zero. Edges and peaks count from the Fermi level, and the near atoms' places from the defect, with z rising through the oxide from interface 1 to 2. The barrier runs from the Fermi level to the oxide's conduction edge. The bands' shift fades towards a far electrode because the two are shorted. The barrier's shift follows that of the bands back to the nearer interface, and a positive one raises the electrode's effective work function.", "the_site_in_the_clean_stack_in_r²SCAN": [{"atom": "Ti77", "bonds_angstrom": ["N 2.10", "N 2.10", "N 2.11", "N 2.12", "N 2.13", "N 2.13"], "bader_charge": 1.85}], "formation_energy_eV": {"HSE06": 3.3, "LAK": 2.69, "r²SCAN": 3.38, "PBEsol": 3.95}, "electron_barrier_of_the_clean_interface_eV": {"HSE06": 1.32, "LAK": 1.04, "r²SCAN": 1.04, "PBEsol": 0.93}, "shift_of_that_barrier_eV": {"HSE06": -0.03, "LAK": -0.01, "r²SCAN": -0.01, "PBEsol": -0.01}, "agreement_of_the_functionals": {"formation_energy": "the same sign in all, with a spread of 1.26 eV, or 38% of its mean size", "shift_of_the_barrier": "within 0.02 eV of zero in some, with a spread of 0.02 eV"}, "relaxed_structure": {"r²SCAN": {"bonds_angstrom": {"N75": {"Ti78": 2.05, "Ti76": 2.06, "Ti67": 2.08, "Ti52": 2.13, "Ti104": 2.13}, "N99": {"Ti129": 2.04, "Ti102": 2.05, "Ti93": 2.07, "Ti104": 2.07, "Ti101": 2.08}, "N69": {"Ti76": 2.06, "Ti49": 2.07, "Ti73": 2.07, "Ti72": 2.09, "Ti101": 2.11}, "N59": {"Ti41": 2.06, "Ti78": 2.06, "Ti93": 2.06, "Ti64": 2.06, "Ti71": 2.11}, "N70": {"Ti102": 2.06, "Ti73": 2.06, "Ti64": 2.07, "Ti50": 2.08, "Ti74": 2.08}, "N47": {"Ti25": 2.05, "Ti49": 2.05, "Ti41": 2.06, "Ti50": 2.07, "Ti52": 2.09}}, "distances_across_the_vacancy_angstrom": {"N99–N59": {"now": 3.07, "clean": 2.97}, "N70–N47": {"now": 3.09, "clean": 2.98}, "N75–N47": {"now": 3.1, "clean": 2.98}, "N69–N70": {"now": 3.08, "clean": 2.99}, "N69–N47": {"now": 3.1, "clean": 2.99}, "N75–N69": {"now": 3.08, "clean": 2.99}}, "largest_move_of_a_host_atom_angstrom": {"within 5 Å": 0.09, "beyond": 0.03}, "near_atoms_angstrom": {"N75": [0.43, -2.13, -0.03], "N69": [2.13, 0.44, -0.02], "N59": [-2.14, -0.41, 0.0], "N99": [-0.02, 0.03, 2.19], "N70": [-0.43, 2.15, -0.04], "N47": [0.0, 0.02, -2.22], "Ti78": [-1.6, -2.4, -0.02], "Ti76": [2.41, -1.6, -0.02], "Ti41": [-2.01, -0.38, -2.05], "Ti102": [-0.43, 2.04, 2.02], "Ti49": [2.01, 0.42, -2.08], "Ti73": [1.61, 2.44, -0.05], "Ti93": [-2.04, -0.38, 2.06], "Ti104": [0.39, -2.0, 2.1], "Ti64": [-2.44, 1.63, -0.04], "Ti101": [2.02, 0.44, 2.09], "Ti50": [-0.4, 2.04, -2.11], "Ti52": [0.41, -2.03, -2.15], "Ti129": [-0.08, 0.1, 4.22], "Ti67": [0.84, -4.16, -0.04], "Ti72": [4.18, 0.84, 0.0], "Ti25": [0.0, 0.0, -4.27], "Ti74": [-0.83, 4.2, -0.05], "Ti71": [-4.2, -0.84, 0.01]}}}, "electrons": {"HSE06": {"oxide_edges_nearest_the_defect_in_the_clean_stack_eV": {"valence": -4.24, "conduction": 1.32}, "bader_charges": {"N75": -1.73, "N99": -1.74, "N69": -1.73, "N59": -1.74, "N70": -1.73, "N47": -1.74}, "their_changes_from_the_clean_stack": {"N75": 0.13, "N99": 0.15, "N69": 0.13, "N59": 0.14, "N70": 0.13, "N47": 0.14}, "spin_on_the_near_atoms_muB": 0.0, "shift_of_the_oxide's_bands_eV_by_distance_from_that_interface": {"4 Å": -0.04, "7 Å": -0.03, "9 Å": -0.03, "12 Å": -0.03, "14 Å": -0.04}}, "LAK": {"oxide_edges_nearest_the_defect_in_the_clean_stack_eV": {"valence": -3.55, "conduction": 1.04}, "bader_charges": {"N75": -1.75, "N99": -1.76, "N69": -1.75, "N59": -1.76, "N70": -1.75, "N47": -1.76}, "their_changes_from_the_clean_stack": {"N75": 0.13, "N99": 0.16, "N69": 0.13, "N59": 0.14, "N70": 0.14, "N47": 0.14}, "spin_on_the_near_atoms_muB": 0.0, "shift_of_the_oxide's_bands_eV_by_distance_from_that_interface": {"4 Å": -0.02, "7 Å": -0.02, "9 Å": -0.01, "12 Å": -0.02, "14 Å": -0.02}}, "r²SCAN": {"oxide_edges_nearest_the_defect_in_the_clean_stack_eV": {"valence": -3.4, "conduction": 1.04}, "bader_charges": {"N75": -1.68, "N99": -1.7, "N69": -1.69, "N59": -1.69, "N70": -1.69, "N47": -1.7}, "their_changes_from_the_clean_stack": {"N75": 0.13, "N99": 0.15, "N69": 0.13, "N59": 0.14, "N70": 0.13, "N47": 0.14}, "spin_on_the_near_atoms_muB": 0.0, "shift_of_the_oxide's_bands_eV_by_distance_from_that_interface": {"4 Å": -0.02, "7 Å": -0.02, "9 Å": -0.01, "12 Å": -0.01, "14 Å": -0.02}}, "PBEsol": {"oxide_edges_nearest_the_defect_in_the_clean_stack_eV": {"valence": -2.97, "conduction": 0.93}, "bader_charges": {"N75": -1.59, "N99": -1.6, "N69": -1.59, "N59": -1.6, "N70": -1.59, "N47": -1.6}, "their_changes_from_the_clean_stack": {"N75": 0.13, "N99": 0.15, "N69": 0.13, "N59": 0.13, "N70": 0.13, "N47": 0.14}, "spin_on_the_near_atoms_muB": 0.0, "shift_of_the_oxide's_bands_eV_by_distance_from_that_interface": {"4 Å": -0.02, "7 Å": -0.01, "9 Å": -0.01, "12 Å": -0.01, "14 Å": -0.01}}}, "run_times": ["search of the defect's forms with the learned potential PET-MAD (288 atoms): 190 s on 16 vCPUs (AMD EPYC).", "relaxation with r²SCAN, 2 runs (288 to 289 atoms): 139 to 798 s each on 16 vCPUs (AMD EPYC, AMD EPYC 9755).", "single point with r²SCAN, 4 runs (288 to 289 atoms): 343 to 2,387 s each on 32 vCPUs (AMD EPYC, AMD EPYC 9755).", "relaxations with a learned potential, and not DFT (288 atoms): 9 s on one shared H100.", "single point with HSE06 (289 atoms): 304 s on one H200.", "run in the DFT code that needed a larger machine (288 atoms): 3,238 s on 60 vCPUs (AMD EPYC).", "single point with HSE06 (288 atoms): 615 s on one H100.", "single point with LAK, 2 runs (288 to 289 atoms): 721 to 2,471 s each on 32 vCPUs (AMD EPYC, AMD EPYC 9755).", "single point with PBEsol, 2 runs (288 to 289 atoms): 436 to 1,214 s each on 32 vCPUs (AMD EPYC, AMD EPYC 9755)."]}